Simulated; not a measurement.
{"film": "amorphous In–Ga–Sn–Zn oxide (In:Ga:Sn:Zn = 2:1:1:2)", "defect": "one added H", "series": "Added H atoms in amorphous In–Ga–Sn–Zn oxide (In:Ga:Sn:Zn = 2:1:1:2), from site to site", "method": "Plane-wave PAW DFT in our DFT code, at the one k-point (¼, ¼, ¼) and at the film's own fixed lattice. r²SCAN found the structures, with the middle of a smooth cutoff at 330 eV in the searches and then at 540 eV. HSE06, DD-PBE0 and HISS are single points at those structures, at 510 eV. DD-PBE0 has 1/ε∞ = 0.259 of exact exchange, by the film's calculated ε∞, and HISS is a double range-separated hybrid. An even number of electrons was relaxed without spin, and then tested for a lower magnetic state in r²SCAN, but in the hybrids only at saddles with a narrow gap. \"HSE06, relaxed\" is no single point, but has each structure converged again in HSE06. At each charge DFT relaxed starting structures about the site, and for a full shell that stayed there a learned potential proposed more. The lowest form at the site was taken, which needn't be the lowest in the cell. Where hops were searched, it then settled, step by step, into any lower minimum that it reaches with its electrons kept, either over less than 0.2 eV or, if that minimum is no hop away, by a way no higher than its lowest hop. Values are for the settled form unless they say otherwise. H was searched throughout one sphere, of radius 3.5 Å about an O, so its forms lie at different places. At +1 it's a hydroxyl. At −1 it was searched as H⁻ on metal, and separately as a hydroxyl beside two electrons that metals trap within 4.2 Å of the H, and a level takes the lower of those in each method unless it says otherwise. That second search mostly began by drawing two metals together as the O between them made way, or by making room for a lone pair on any Sn, Sb or Ge. It had no learned potential, hops or settling, so how fast its form arises is unknown, and charge 0 wasn't started from it. A formation energy has the Fermi level at the conduction edge, counts O from ½O₂ and H from ½H₂ at rest, and has Kumagai and Oba's correction for a charge's images. A level (q/q′) is the Fermi level at which those charges tie. Levels are counted from the same method's conduction edge in the perfect cell, with its atoms at rest, so a negative one is in the gap and a positive one in the band. That edge is at Γ, from a 2×2×2 mesh. Electrons that spread over more than a quarter of the atoms are the band's, and give no value. Atoms' shares and charges, lengths and harmonic wavenumbers are r²SCAN's. A free energy adds the ideal gas and three modes for each atom that comes or goes, and no other change in the film's vibrations or edges. To see whether the glass itself had relaxed, each full shell's form was undone, with any missing O put back in the best of up to 25 holes. A form one hop away wasn't, and may include such a gain. It's the end of one of the lowest few hops, and others may end lower. A metal counts as bonded to O and to H within 2.65 and 2.45 Å for In, 2.35 and 2.2 Å for Ga, 2.6 and 2.35 Å for Sn and 2.5 and 2.25 Å for Zn. A bond to O is broken or made if it passes that by 0.15 Å on both sides. Coordinates are in Å from the O, the vacant site, the H or the middle of two H.", "film's_making": "The film is modelled by 6 cubic and periodic cells of 145 atoms, with no surface and no hydrogen of their own. They're fully oxidised (In at +3, Ga at +3, Sn at +4, Zn at +2), so no cation dopes them, and they have no carriers. A learned potential cooled each from a melt, at 30 K/ps from 1,900 to 700 K, at no pressure. Its cations began mixed at random, and cells so small can't show whether they would separate. 1 more of this film's cells was dropped for beginning to crystallise. r²SCAN relaxed the cells to zero pressure, though a cube keeps a shear stress, mostly of 1 to 2 GPa, and aged them: it put a vacancy (neutral, and +2) or a proton at each O, or a hydride beside each metal atom, relaxed, undid that and relaxed again, and kept forms that were over 0.04 eV lower with no O–O or metal–metal bond. A wider search can still find lower ones. A sputtered or ALD film isn't made so, and its structure may differ.", "known_errors": "A random sample of defects was repeated, across some tens of amorphous oxides of In or Sn with various other cations. At the same structures, 34 r²SCAN levels differed in VASP by 0.03 eV, and 70 formation energies by 0.05 (root mean squares; 2 and 4% of the gap). From each method's conduction edge, 136 levels lay on average 0.53 eV higher in r²SCAN than in the RPA with G₀W₀'s edge, and 0.38 higher in HSE06 (20 and 14% of G₀W₀'s gap). DD-PBE0's and HISS's differed from the RPA's by 2 and 4% of it (root mean squares), though their gaps are 19 and 23% wider. None of those was a one-electron level, or that of a hydroxyl's own search. At 16 sites in ten oxides with other cations than In, Ga and Zn, about 50% more starts were added to r²SCAN's search for a hydroxyl at −1. Fourteen kept their energy within 0.05 eV. One came out 0.09 eV higher, and one 0.74 lower, which lowers its level by about a third of r²SCAN's gap. The following tests are of the same methods in amorphous In–Ga–Zn oxides. At 34 sites r²SCAN's search was repeated with twice the effort and another seed. Of their 60 forms, 49 kept their energy within 0.05 eV. Seven came out lower, by up to 0.4 eV (about 30% of r²SCAN's gap), and four higher, by up to 0.75. Forms in five compositions were relaxed again in cells eight times as large, in r²SCAN at the lower cutoff and with no new search. Some bare vacancies then gave their electrons to the band, and fell by 0.4 to 1.5 eV (30% of r²SCAN's gap or more), so the small cell can hold forms that a film wouldn't. They were all three neutral ones whose filled level lay within 0.3 eV of the conduction edge, three of 13 from there to 0.7, and seven of nine at +1 within 0.6, but none of 13 deeper forms. With electrons kept at the defect, 39 levels moved by 0.05 eV (root mean square; 4% of that gap), and 81 formation energies by 0.06, but 20 others, in which more than five atoms move over 0.5 Å, by 0.18 (15%). Those tests were made before the hydroxyl was searched at −1. With about twice the starts its energy stayed within 0.05 eV at 17 of 24 sites, fell at six, by up to 0.3 eV (about 25% of r²SCAN's gap), and rose at one, by 0.4. A site then also starts from the whole cell's other minima, which lowered about one in eight, by a median of 0.3 eV and up to 1.2. Others may be missed by as much. In cells eight times as large, 20 forms with two electrons trapped beside one H were relaxed again too. Five of the nine whose filled level lay over r²SCAN's conduction edge or within 0.3 eV of it gave them to the band, but none of 11 deeper ones. With their electrons kept, their levels moved by 0.05 eV (root mean square; 3% of r²SCAN's gap). With the hydroxyl, 13 r²SCAN levels differed in VASP by 0.02 eV (2% of the gap), and 11 lay on average 0.57 eV over the RPA's, HSE06's 0.36 over, DD-PBE0's 0.04 under and HISS's 0.06 over (19, 12, 1 and 2% of G₀W₀'s gap). The correction for images puts its whole charge at the H, which by a model of two point charges lowers its level by about 0.02 eV.", "lab_check": "Nothing that this method gives for defects in this film has been checked against measurements. Against six measured amorphous oxides with Sn or Mg, HSE06's gaps were on average 31% too narrow, and HISS's and DD-PBE0's 12 and 15% off (root mean squares). What follows is of the same method in oxides of In, Ga and Zn alone. We found no measured thermodynamic level or formation energy of this defect in an amorphous film, so those and their trends with composition are unchecked. r²SCAN and HSE06 make H a shallow donor in crystalline ZnO, In₂O₃ and β-Ga₂O₃, as H or muonium is observed to be, while DD-PBE0 and HISS put its (+1/−1) level 0.3 eV under β-Ga₂O₃'s conduction edge. In dense amorphous InGaZnO₄ each method makes the lowest H⁺ stabler than the lowest H⁻ up to the conduction edge, in all eight cells, and in HSE06 no neutral atom was stable at any of 58 sites, as measured carriers and muons imply. A hydroxyl beside two trapped electrons, which was searched after that check, is stabler than the cell's lowest H⁺ at the edge in one of them in DD-PBE0 and HISS, and in none in r²SCAN or HSE06. With no bar set, H⁻'s filled level there (at the 50 or so sites where it stood out from the valence band) was on average 27% shallower in HSE06 than a measured state that grows with H but may be OH's, and 3 to 6% deeper in HISS and DD-PBE0. Five of hydrogen's harmonic wavenumbers in crystalline ZnO and In₂O₃ were 5.3% from measured ones in r²SCAN (root mean square, with the stretches' anharmonicity taken out), which just misses our bar of 5%. HSE06's gap of amorphous InGaZnO₄ is 21% under measured ones, and DD-PBE0's and HISS's are 8 to 9% over.", "cell": {"atoms": "In20 Ga10 Sn10 Zn20 O85", "side_Å": 12.18, "film's_density_g/cm³": 6.36}, "site": "cell 4, site 111, an O that was chosen at random, apart from its cell's others", "cell's_gap_eV": {"r²SCAN": 1.27, "HSE06": 2.37, "DD-PBE0": 3.15, "HISS": 3.29, "HSE06, relaxed": 2.43}, "calculated_static_permittivity_in_the_correction": 14.9, "charges": [{"charge": "+1", "starting_structures": "59, of which 10 went to another place or bonding", "hydrogen_is": "a hydroxyl", "hydrogen": [{"nearest_O_Å": 0.986, "next_O_Å": 1.82, "between_those_O_Å": 2.8, "nearest_O's_metals": "Zn at 1.91 Å (4 O), In at 2.29 Å (6 O), In at 2.36 Å (5 O)", "Bader_charge_e": 0.61}], "from_the_chosen_site_Å": 3.45, "film's_change": {"furthest_move": "O by 0.22 Å"}, "atoms_within_3.5_Å_xyz": "H 0.00 0.00 0.00; O 0.14 0.70 -0.68; O -0.25 -1.21 1.34; Zn -0.17 -0.14 -2.36; Ga 1.23 -0.48 2.12; O 1.62 1.31 1.69; In -2.11 -0.20 1.81; In 2.16 1.79 -0.48; O -2.81 -0.44 -0.15; In -1.27 2.55 -1.10; Zn -2.24 -1.98 -1.26; O -1.01 1.29 2.83; Zn -0.19 2.74 1.79; O 3.22 0.04 -0.67; O 0.52 3.30 -0.18; O -2.01 2.67 0.78; O -1.37 1.42 -2.85; O 2.66 -1.57 1.63", "H's_wavenumbers_cm⁻¹": [3285, 1022, 888], "formation_energy_eV": {"r²SCAN": -1.16, "HSE06": -1.03, "DD-PBE0": -0.7, "HISS": -0.68, "HSE06, relaxed": -0.99}, "of_which_the_images'_correction_in_r²SCAN_eV": 0.11}, {"charge": "0", "searched_without": "any start from the hydroxyl beside trapped electrons, which with one electron may be a form too, and the lowest", "starting_structures": "2, of which 2 gave electrons to the conduction band", "no_form": "r²SCAN found none here, and the hybrids weren't tried."}, {"charge": "−1", "searched_as": "H⁻ on metal", "starting_structures": "45, of which 14 gave electrons to the conduction band and 4 went to another place or bonding", "hydrogen_is": "H on metal", "hydrogen": [{"nearest_O_Å": 2.556, "its_metals": "Zn at 1.61 Å (3 O), Zn at 1.67 Å (3 O)", "Bader_charge_e": -0.42}], "from_the_chosen_site_Å": 3.04, "film's_change": {"furthest_move": "O by 0.83 Å", "move_over_0.5_Å": "2 O and 2 Zn", "bonds_broken": "1 In–O and 3 Zn–O", "bonds_made": "1 In–O and 1 Zn–O"}, "atoms_within_3.5_Å_xyz": "H 0.00 0.00 0.00; Zn -1.36 0.64 -0.57; Zn 0.41 -1.58 -0.32; O 2.38 -0.91 -0.23; O -0.59 2.46 -0.40; O -0.67 -2.23 1.15; Ga 2.34 0.52 -1.43; O 1.20 0.10 2.54; O -1.86 -0.03 -2.30; O 2.37 1.79 -0.02; Zn 0.39 -1.62 2.61; Ga 0.94 2.92 0.41; O 1.25 0.28 -2.86; Zn 2.81 0.23 1.40; O -0.08 -2.42 -2.07; O -2.99 1.22 0.48; Zn -0.42 -0.83 -3.33", "H's_wavenumbers_cm⁻¹": [1778, 1088, 485], "highest_filled_Kohn–Sham_level_with_over_8%_on_H,_where_near_or_over_the_valence_edge_eV": {"r²SCAN": -0.54, "HSE06": -1.48, "DD-PBE0": -2.25, "HISS": -2.3, "HSE06, relaxed": -1.55}, "formation_energy_eV": {"r²SCAN": 1.47, "HSE06": 1.31, "DD-PBE0": 0.94, "HISS": 0.69, "HSE06, relaxed": 1.27}, "of_which_the_images'_correction_in_r²SCAN_eV": 0.13, "to_add_for_a_free_energy_eV": {"for its H, against 0.05 bar of H₂": {"100 °C": 0.32}}}, {"charge": "−1", "searched_as": "a hydroxyl beside two trapped electrons", "starting_structures": "101, of which 53 gave electrons to the conduction band, 10 went to another place or bonding and 1 trapped their charge elsewhere in the film, but the structure given came from a search of the whole cell, whose runs are in that one's record", "hydrogen_is": "a hydroxyl", "hydrogen": [{"nearest_O_Å": 1.045, "next_O_Å": 1.47, "between_those_O_Å": 2.51, "nearest_O's_metals": "Zn at 1.90 Å (4 O), In at 2.26 Å (6 O), In at 2.27 Å (4 O)", "Bader_charge_e": 0.63}], "trapped_electrons": {"of_the_highest_filled_level": "Ga with 3 O has 19% (and gains 0.59 e), In with 4 O has 18% (and gains 0.53 e)", "closest_of_those_metals": "Ga–In at 2.68 Å, against 3.36 in the perfect film"}, "from_the_chosen_site_Å": 3.42, "film's_change": {"furthest_move": "O by 2.08 Å", "move_over_0.5_Å": "4 O, 3 Zn and 1 Ga", "bonds_broken": "1 In–O, 1 Ga–O and 5 Zn–O", "bonds_made": "3 In–O and 4 Zn–O"}, "atoms_within_3.5_Å_xyz": "H 0.00 0.00 0.00; O 0.14 0.73 -0.74; O -0.15 -0.95 1.11; Ga 1.31 -0.40 1.99; Zn -0.11 -0.07 -2.45; In -1.98 -0.38 1.92; O -2.79 -0.39 -0.14; In 2.12 1.80 -0.49; O 1.78 1.39 1.72; In -1.50 2.28 -0.90; Zn -2.13 -1.85 -1.27; O -1.07 1.58 2.49; O 3.18 0.03 -0.69; O 0.50 3.29 -0.26", "H's_wavenumbers_cm⁻¹": [2199, 1294, 1162], "trapped_electrons'_Kohn–Sham_level_eV": {"r²SCAN": -0.53, "HSE06": -1.14, "DD-PBE0": -1.87, "HISS": -1.71, "HSE06, relaxed": -1.2}, "formation_energy_eV": {"r²SCAN": 1.02, "HSE06": 0.95, "DD-PBE0": 0.62, "HISS": 0.86, "HSE06, relaxed": 0.91}, "of_which_the_images'_correction_in_r²SCAN_eV": 0.04}], "level_(+1/−1)_from_the_conduction_edge_eV": {"r²SCAN": 1.09, "HSE06": 0.99, "DD-PBE0": 0.66, "HISS": 0.69, "HSE06, relaxed": 0.95}, "that_level_with_each_form_at_−1_eV": {"searched as H⁻ on metal": {"r²SCAN": 1.32, "HSE06": 1.17, "DD-PBE0": 0.82, "HISS": 0.69, "HSE06, relaxed": 1.13}, "searched as a hydroxyl beside two trapped electrons": {"r²SCAN": 1.09, "HSE06": 0.99, "DD-PBE0": 0.66, "HISS": 0.77, "HSE06, relaxed": 0.95}}, "stable_charge_at_the_conduction_edge,_before_any_hop": {"r²SCAN": "+1", "HSE06": "+1", "DD-PBE0": "+1", "HISS": "+1", "HSE06, relaxed": "+1"}, "those_methods_agree_on_it": true, "note_on_the_runs": "A run of rough relaxations has up to four, with the time of all and the steps of the longest.", "run_times": ["rough r²SCAN relaxations of a search, in our DFT code, 61 runs (145 to 146 atoms): 70 to 3,089 s each on 4 vCPUs (AMD EPYC, Intel Xeon).", "relaxations with a learned potential, and not DFT, 2 runs (146 atoms): 6 to 7 s each on one shared H100.", "r²SCAN relaxation and single point, in our DFT code, 6 runs (145 to 146 atoms): 187 to 302 s each on 8 vCPUs (AMD EPYC, Intel Xeon).", "single points in HSE06, DD-PBE0, HISS, with the search for lower states, in our DFT code, 4 runs (145 to 146 atoms): 44 to 96 s each on one H100.", "HSE06 relaxation and single point, in our DFT code, 4 runs (145 to 146 atoms): 24 to 33 s each on one H100.", "r²SCAN force constants by finite differences, in our DFT code, 3 runs (146 atoms): 325 to 982 s each on 8 vCPUs (AMD EPYC, Intel Xeon).", "the molecule H₂ in each method, in our DFT code (2 atoms): 61 s on one H200.", "single points in r²SCAN, HSE06, DD-PBE0, HISS, with the search for lower states, in our DFT code (145 atoms): 113 s on one H100.", "single points in HSE06, with the search for lower states, in our DFT code (145 atoms): 35 s on one H100."]}